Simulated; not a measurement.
{"formula": "Cs6CdCl8", "space_group": "Fm-3m", "property": "spin–orbit splittings at the band edges", "method": {"name": "r²SCAN with spin–orbit coupling", "program": "dft", "known_error": "In our tests on 11 semiconductors with no atom heavier than tellurium, r²SCAN's split-off energies were typically 5% under the measured ones (in Carrier and Wei, arXiv:cond-mat/0403409), while its gaps are usually too narrow, and its spin splittings have had only one test against measurement (Sakano et al., arXiv:1205.3005)."}, "notes": ["The bands, and so the gap, were made self-consistent with spin–orbit coupling, with no atom moved.", "The crystal has an inversion, which with time reversal keeps every level twofold, so no band's spins are split.", "The remaining notes are on the crystal's structure and ground state.", "The gap of a halide in r²SCAN+rVV10 is typically 25 to 35% too narrow, by our tests."], "structure": {"cell": {"a": 13.566}, "sites": [["Cs", "24d", 0, 0.25, 0.25], ["Cd", "4a", 0, 0, 0], ["Cl", "8c", 0.25, 0.25, 0.25], ["Cl", "24e", 0.1978, 0, 0]], "relaxed_in": "r²SCAN+rVV10", "starting_structure": "a calculated one, made by putting other elements into a structure from the Materials Project or the Crystallography Open Database and relaxing it with the learned potential PET-OMat"}, "values": {"r²SCAN_gap_without_the_coupling_eV": 4.58, "r²SCAN_gap_with_the_coupling_eV": 4.57, "valence_top_at": "L", "conduction_bottom_at": "Γ", "valence_spin_splitting_meV": 0, "valence_spin_splitting_coefficient_α_eV_Å": 0, "conduction_spin_splitting_meV": 0, "conduction_spin_splitting_coefficient_α_eV_Å": 0}, "ground_state": {"method": "r²SCAN+rVV10", "program": "dft", "energy_above_hull_meV_per_atom": 64, "magnetic_order": "none"}, "notes_on_the_results": {"notes": ["Without the coupling, neither edge is a threefold level that lies clear of the other bands, so no split-off energy is given."]}, "run_times": {"this_property": ["r²SCAN single point, 2 runs (15 atoms): 12 s (16 k-points) and 12 s (4×4×4 k-mesh) on 4 vCPUs (Intel Xeon).", "r²SCAN single point with band energies, 2 runs (15 atoms, 16 k-points): 8 s (bands at 16 k-points) and 15 s (bands at 22 k-points) on 4 vCPUs (AMD EPYC 9R45).", "r²SCAN+SOC single point with band energies (15 atoms, 16 k-points, with a search for the band edges over many further k-points): 13 s on 16 vCPUs (Intel Xeon).", "Together these used 6.6 vCPU-minutes."]}}